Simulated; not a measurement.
{"formula": "BaSrGeO4", "space_group": "P2_12_12_1", "property": "lattice thermal conductivity", "of": {"temperature_K": 300}, "method": {"name": "the phonons' Boltzmann equation with three-phonon, four-phonon and isotope scattering, and wave-like tunnelling between branches, on forces from r²SCAN", "program": "The DFT code, phono3py 4.13 and FourPhonon 1.3, with our own scripts for the force constants", "known_error": "In our test of r²SCAN near 300 K on 7 crystals with such strongly damped phonons, it was typically a factor of 1.4 from the measured value, and mostly too low."}, "notes": ["Ba and Sr are ordered here on sites with like surroundings, over which a real sample may mix them at random. The conductivity is the ordered model's. Scattering by disorder is left out, so the disordered alloy's may be several times lower, above all where it mixes unlike masses.", "The conductivity is a mean over directions, for the perfect lattice as it is at 0 K, whether or not that survives to this temperature.", "The force constants were fitted to the forces in 70 randomly displaced supercells, with Born charges found by perturbation theory with r²SCAN.", "The strongest bonds set the cubic forces' share, which says little of a loosely held atom.", "The carriers' medians are weighted by the heat that each mode carries, and that of the free path needn't be the product of the other two. These medians follow whichever modes still carry the heat, so more scattering can raise them.", "Branches are counted from the lowest at each wavevector.", "The phonons' mesh has 175 wavevectors, and a listed mode's share of the heat is that of all its equivalent wavevectors together. The modes nearest Γ also stand for the longer waves that the mesh misses, so their shares, and those of the lowest frequencies, depend on the mesh. The four-phonon rates are sampled at random, so the lifetime and share of a mode that is scattered mostly that way can be far off.", "Tunnelling between branches is in the conductivity, and is left out of the shares of the heat and of the medians.", "An element's sites are numbered in the order in which the structure lists them.", "Wavevectors q are in the reciprocal axes of the conventional cell.", "The remaining notes are on the crystal's structure and ground state.", "The gap in r²SCAN is typically 20 to 30% too narrow, by our tests."], "caution": "Some of these results are doubtful; see the notes after them.", "values": {"conductivity_W_per_m_K": 1.2, "conductivity_by_axis_W_per_m_K": {"a": 1.2, "b": 1.2, "c": 1.2}, "isotopically_pure_conductivity_W_per_m_K": 1.2, "conductivity_in_100_nm_grains_W_per_m_K": 1.1, "conductivity_by_axis_within_one_100_nm_grain_W_per_m_K": {"a": 1.1, "b": 1.1, "c": 1.0}, "frequency_below_which_heat_is_carried_in_100_nm_grains_cm-1": {"50%": 50, "90%": 284}, "percent_of_heat_by_the_lowest_three_branches_in_100_nm_grains": 64, "lattice_thermal_diffusivity_mm2_per_s": 0.55, "isochoric_heat_capacity_MJ_per_m3_K": 2.15, "heat_carriers": {"median_free_path_nm": 9.5, "median_speed_km_per_s": 2.3, "median_lifetime_ps": 3.3, "percent_of_heat_capacity_that_carries_half_the_heat": 0.62}, "frequency_below_which_heat_is_carried_cm-1": {"50%": 46, "90%": 210}, "percent_of_heat_by_frequency_cm-1": {"0 to 50": 53, "50 to 100": 24, "100 to 150": 8, "150 to 200": 4, "200 to 250": 2, "250 to 300": 1, "300 to 350": 2, "350 to 400": 2, "over 400": 3}, "percent_of_heat_by_branch": {"1": 25, "2": 26, "3": 18, "4": 1, "5": 1, "6": 1, "7 to 84": 29}, "modes_that_carry_the_most_heat": [{"branch": 3, "at": "q = (0, 0, 1/5)", "equivalent_wavevectors": 2, "frequency_cm-1": 34, "speed_km_per_s": 4.9, "lifetime_ps": 10, "percent_of_heat": 5.3}, {"branch": 3, "at": "q = (1/7, 0, 0)", "equivalent_wavevectors": 2, "frequency_cm-1": 40, "speed_km_per_s": 4.4, "lifetime_ps": 6.1, "percent_of_heat": 3.2}, {"branch": 2, "at": "q = (0, 1/5, 0)", "equivalent_wavevectors": 2, "frequency_cm-1": 25, "speed_km_per_s": 2.7, "lifetime_ps": 14, "percent_of_heat": 3.2}, {"branch": 2, "at": "q = (0, 1/5, 1/5)", "equivalent_wavevectors": 4, "frequency_cm-1": 33, "speed_km_per_s": 2.8, "lifetime_ps": 8.0, "percent_of_heat": 3.0}, {"branch": 1, "at": "q = (0, 0, 1/5)", "equivalent_wavevectors": 2, "frequency_cm-1": 18, "speed_km_per_s": 2.6, "lifetime_ps": 20, "percent_of_heat": 3.0}, {"branch": 3, "at": "q = (0, 1/5, 1/5)", "equivalent_wavevectors": 4, "frequency_cm-1": 54, "speed_km_per_s": 4.1, "lifetime_ps": 3.6, "percent_of_heat": 2.9}, {"branch": 2, "at": "q = (1/7, 1/5, 1/5)", "equivalent_wavevectors": 8, "frequency_cm-1": 40, "speed_km_per_s": 2.6, "lifetime_ps": 4.3, "percent_of_heat": 2.4}, {"branch": 1, "at": "q = (0, 1/5, 1/5)", "equivalent_wavevectors": 4, "frequency_cm-1": 29, "speed_km_per_s": 2.5, "lifetime_ps": 7.9, "percent_of_heat": 2.4}], "heat_capacity_weighted_anharmonic_linewidth_percent_of_frequency": 4.6, "cubic_forces_at_classical_thermal_displacements_percent_of_harmonic": 17, "four_phonon_percent_of_heat_carrying_phonons_scattering": 18, "tunnelling_percent_of_conductivity": 37}, "structure": {"cell": {"a": 5.917, "b": 7.406, "c": 10.024}, "sites": [["Ba", "4a", 0.0153, 0.0851, 0.419], ["Sr", "4a", 0.018, 0.2475, 0.7995], ["Ge", "4a", 0.0163, 0.5301, 0.4166], ["O", "4a", 0.0049, 0.4154, 0.5713], ["O", "4a", 0.0954, 0.7538, 0.4447], ["O", "4a", 0.2385, 0.4377, 0.3217], ["O", "4a", 0.2376, 0.9879, 0.169]], "relaxed_in": "r²SCAN", "starting_structure": "a guess, made by putting other elements into another crystal's structure, and relaxing or resizing it with learned potentials"}, "ground_state": {"method": "r²SCAN", "program": "dft", "energy_above_hull_meV_per_atom": 0, "magnetic_order": "none"}, "notes_on_the_results": {"notes": ["The conductivity would be 17% higher without four-phonon scattering, and unchanged in the relaxation-time approximation.", "Our own correction for the longest sound waves, which phono3py's mesh samples poorly, gives 11% of the conductivity.", "The grains' walls are taken to scatter every phonon. The conductivity in grains includes 0.44 W/(m K) of tunnelling, which was calculated again with the walls' scattering added to the modes' widths. The values by axis within one grain include tunnelling.", "Tunnelling isn't calculated again for the mean values without four-phonon scattering and with one isotope of each element, but is held at 0.44 W/(m K).", "By the fitted force constants, the lowest optical mode at Γ is 53 cm⁻¹, with 70% of its kinetic energy on O (30% on O1 and 26% on O3) and 24% on Ba; and the lowest mode of the waves that double the cell, at q = (0, 0, 1/2), is 42 cm⁻¹, with 45% of its kinetic energy on Ba, 19% on Sr, 19% on Ge and 16% on O. A mode can be low because its atoms are heavy, so these shares needn't show which atom is held most loosely.", "At 300 K its phonons are strongly damped. Heat then also shifts their frequencies, which is left out, and can change the value by a third or more.", "A separate calculation of its harmonic spectrum, by frozen waves, found no imaginary mode at its own wavevectors."]}, "run_times": {"this_property": ["Drawing of randomly displaced supercells: 3 s on 4 vCPUs (AMD EPYC).", "r²SCAN single point, 70 runs: from 10 s (112 atoms, 2 k-points) to 41 s (140 atoms, 4 k-points) on 16 vCPUs, summing to 23 min.", "r²SCAN single point, 4 runs (84 atoms, 2 k-points): 17 to 19 s each on 4 vCPUs (Intel Xeon), summing to 71 s.", "r²SCAN DFPT permittivity and Born charges with their ground state (28 atoms, 24 k-points, further k-points of its own for the field's response): 25 s on 16 vCPUs (AMD EPYC).", "phono3py and FourPhonon, phonon Boltzmann transport with three-phonon scattering and randomly sampled four-phonon processes, after a fit of force constants to given forces (28 atoms, 175 three-phonon q-points): 9.1 min on 16 vCPUs (AMD EPYC).", "Together these used 8.9 vCPU-hours."]}}